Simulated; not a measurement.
{"formula": "AgCrTiSe4", "space_group": "Ima2", "property": "orbital make-up of the electronic states", "method": {"name": "r²SCAN, with Löwdin's projections of the states", "program": "our DFT code", "known_error": "In our tests on 61 crystals, our DFT code and VASP agreed within 0.05 eV on a centre and 1 point on a share nine times in ten, but another choice of orbitals often changes a share by 10 to 60% of itself, and typically moves a centre by 0.1 eV, or by 0.3 for an early metal's d and 0.7 for a metal's p."}, "notes": ["Our DFT code projects the states on free atoms' orbitals, made orthogonal by Löwdin's method, and our own script averages over energy, so counts and shares are approximate.", "A shell's centre is the mean energy of the middle 80% of its filled states, over all its element's atoms, and its marks are the means around their 10% and 90% points. Its count includes its share of the bonds, so a formally empty shell has one too.", "The shares of the highest filled and the lowest empty state are means over any states that are degenerate with them. Those within 0.3 eV can differ, since a flatter band nearby can outweigh that state.", "The rest of the states lies in shells that aren't named, such as most elements' outer s, or in no orbital, as between the atoms. Most metals' empty p shells aren't projected on, so their neighbours' counts and shares take in part of that weight.", "These states are calculated without spin–orbit coupling, which would split Se 4p.", "The remaining notes are on the crystal's structure and ground state.", "r²SCAN can choose the wrong magnetic order, or give one to a crystal that really has none."], "caution": "The crystal's structure or ground state is in some doubt; see the notes after the results.", "values": {"filled_shells": {"Ag 4d": {"electrons_per_atom": 9.8, "centre_eV": -3.99, "lower_mark_eV": -5.1, "upper_mark_eV": -2.0}, "Cr 3d": {"electrons_per_atom": 4.7, "centre_eV": -2.41, "lower_mark_eV": -4.8, "upper_mark_eV": -1.2}, "Ti 3d": {"electrons_per_atom": 2.6, "centre_eV": -2.99, "lower_mark_eV": null, "upper_mark_eV": -1.1}, "Se 4p": {"electrons_per_atom": 4.7, "centre_eV": -3.2, "lower_mark_eV": -5.2, "upper_mark_eV": -1.2}}, "shares_within_0.3_eV_of_the_valence_band_top_percent": {"Se 4p": 70, "Ti 3d": 13, "Ag 4d": 11, "Cr 3d": 3, "the rest": 3}, "shares_within_0.3_eV_of_the_conduction_band_bottom_percent": {"Ti 3d": 74, "Se 4p": 11, "Cr 3d": 9, "Ag 4d": 1, "the rest": 5}, "shares_of_the_highest_filled_state_percent": {"Se 4p": 66, "Ti 3d": 20, "Ag 4d": 10, "Cr 3d": 2, "the rest": 3}, "shares_of_the_lowest_empty_state_percent": {"Ti 3d": 72, "Se 4p": 17, "Cr 3d": 4, "Ag 4d": 2, "the rest": 5}}, "structure": {"cell": {"a": 7.717, "b": 10.744, "c": 7.555}, "sites": [["Ag", "4b", 0.25, 0.1236, 0], ["Cr", "4a", 0, 0, 0.4944], ["Ti", "4b", 0.25, 0.746, 0.2248], ["Se", "4b", 0.25, 0.5104, 0.2183], ["Se", "4b", 0.25, 0.5143, 0.7736], ["Se", "8c", 0.0214, 0.7386, 0.9888]], "relaxed_in": "r²SCAN", "starting_structure": "a calculated one, made by putting other elements into a structure from the Materials Project or the Crystallography Open Database and relaxing it with the learned potential PET-OMat"}, "ground_state": {"method": "r²SCAN", "program": "our DFT code", "energy_above_hull_meV_per_atom": 12, "magnetic_order": "antiferromagnetic"}, "notes_on_the_results": {"notes": ["Part of Ti 3d lies far down, among the s bands, which pull its lower mark down to −7.1 eV, so that isn't given as a value.", "Energies are from the valence-band top, and states are counted down to −12 eV, or −17 for Cr 3d, Ti 3d and Se 4p. A shell may have gaps between its marks, so its centre is a mean and needn't be a level. Weight in a distant band can pull a mark far out, and the centre too.", "The remaining notes are on the crystal's structure and ground state.", "Calculated moments can open a gap as narrow as this crystal's in one that is really a metal, as r²SCAN's do in TaSe₂, though a real gap may also be wider."]}, "run_times": {"this_property": ["Our DFT code, r²SCAN single point with density of states (28 atoms, 48 k-points, 336-point k-mesh for the density of states, spin-polarised): 9.9 min on 16 vCPUs (AMD EPYC)."]}}